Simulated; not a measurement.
{"formula": "Nd2NiO4", "space_group": "I4/mmm", "property": "magnetic ground state among collinear orders", "method": {"name": "r²SCAN+U (U = 2.4 eV on Ni)", "program": "our DFT code", "known_error": "On oxides and halides with a U in our tests, it told rightly whether a magnet has a net moment or is an antiferromagnet in 158 of 184, missed measured ordered moments by 0.3 μB on average, and gave an order to 10 of 11 that really have none. Its competing phases and elements may have used any of our builds. Put on one zero, their energies agreed within 0.13 meV per atom in nine of ten, but about one magnetic run in fifty ended in another state."}, "notes": ["The moments are spins alone, and a site's is that within a sphere whose radius is about 0.4 of its atom's shortest bond.", "A label such as O2 counts that element's sites, in the structure's order.", "Nd is calculated as trivalent, with its 4f electrons held in the core, so their moment and levels are left out. Its PAW file is pslibrary's, regenerated with an added f projector that was set by agreement with VASP.", "In our tests on oxides of divalent Mn or Ni, the gap in r²SCAN with a U was mostly too narrow, by up to 1.8 eV."], "caution": "Some of these results are doubtful; see the notes after them.", "values": {"magnetic_order_without_4f_moments": "antiferromagnetic", "kind_of_order_is_decided_in_this_method": true, "net_moment_without_4f_moments_μB_per_formula_unit": 0.0, "site_moments_without_4f_moments_μB": {"Ni": [1.58, -1.58], "O2": [0.05, -0.05]}, "list_of_orders": [{"order": "the ground state's order (spins opposed in all of the Ni–Ni pairs at 3.84 Å and half at 6.72 Å)", "energy_meV_per_magnetic_atom": -151}, {"order": "spins opposed in half of the Ni–Ni pairs at 3.84 Å and half at 6.72 Å", "energy_meV_per_magnetic_atom": -82}, {"order": "parallel spins", "energy_meV_per_magnetic_atom": 0}, {"order": "spins opposed in none of the Ni–Ni pairs at 3.84 Å and all at 6.72 Å", "energy_meV_per_magnetic_atom": 0.1}]}, "structure": {"cell": {"a": 3.832, "c": 12.301}, "sites": [["Nd", "4e", 0, 0, 0.3646], ["Ni", "2a", 0, 0, 0], ["O", "4c", 0, 0.5, 0], ["O", "4e", 0, 0, 0.1776]], "relaxed_in": "r²SCAN+U (U = 2.4 eV on Ni)", "starting_structure": "a calculated one from the Materials Project"}, "ground_state": {"method": "r²SCAN+U", "program": "our DFT code", "energy_above_hull_meV_per_atom": 46}, "notes_on_the_results": {"notes": ["By their coarse meshes of k-points, the list's energies can be several meV off.", "Another structure of this formula, a measured one (COD 1006025) in space group Cmce, lies 17 meV per atom below the crystal.", "Spins are opposed in all of the Ni–Ni pairs at 3.83 Å and in none at 5.42 Å. The spins form alternating (110) layers, 2.7 Å apart. The pairs that O bridges at over 140° are Ni–O–Ni at 3.83 Å (180°), all opposed.", "This is the lowest state found from five collinear starts. The list's distances and energies, per Ni, are from rougher runs with fewer k-points, on the structure relaxed from parallel spins. With the two compared states relaxed and with the full k-points, this state lies 153 meV per Ni below parallel spins. The list leaves out the state without moments, which lies at +1347. In the list, the states at 0 and +0.1 are metals."]}}